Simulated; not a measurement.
{"formula": "Y3Pt4Zn2", "space_group": "C2/m", "property": "electric field gradients and quadrupole couplings", "method": {"name": "r²SCAN", "program": "dft", "known_error": "These runs use's own PAW data, which differ from the ground state's."}, "notes": ["The gradients are for atoms at rest. Vzz is the tensor's principal value of largest size. A coupling is the size of eQVzz/h, for the isotope's tabulated quadrupole moment Q (Stone, IAEA, INDC(NDS)-0833, 2021). A site's number counts its element's sites in the structure's order.", "Spin–orbit coupling is left out, which can move the gradients at and beside Pt. In our tests it moved some heavy elements' by next to nothing, and Bi's in Bi₂Se₃ by over half."], "caution": "Some of these results are doubtful; see the notes after them.", "values": {"sites": {"Y1": {"Vzz_1e21_V_per_m2": 4.45, "asymmetry": 0.6}, "Y2": {"Vzz_1e21_V_per_m2": 4.73, "asymmetry": 0.06}, "Pt1": {"Vzz_1e21_V_per_m2": -20.2, "asymmetry": 0.82, "Vzz_axis": "towards a neighbouring Pt"}, "Pt2": {"Vzz_1e21_V_per_m2": 30.2, "asymmetry": 0.59, "Vzz_axis": "at 75° to its shortest bond (to Zn)"}, "Zn": {"Vzz_1e21_V_per_m2": 5.26, "asymmetry": 0.61, "isotope": "67Zn", "quadrupole_coupling_size_MHz": 15.5, "highest_NQR_line_MHz": 4.38}}}, "structure": {"cell": {"a": 10.989, "b": 4.199, "c": 8.633, "beta": 115.91}, "sites": [["Y", "2a", 0, 0, 0], ["Y", "4i", 0.3611, 0, 0.3045], ["Pt", "4i", 0.0797, 0, 0.4124], ["Pt", "4i", 0.2912, 0, 0.9316], ["Zn", "4i", 0.3356, 0, 0.6686]], "relaxed_in": "r²SCAN", "starting_structure": "a calculated one from the Alexandria database"}, "ground_state": {"method": "r²SCAN", "program": "dft", "energy_above_hull_meV_per_atom": 47, "magnetic_order": "none"}, "notes_on_the_results": {"notes": ["By Löwdin's projections in the DFT code, Pt1's d orbitals hold 9.22 electrons, and dxy + dx²−y² − (dxz + dyz)/2 − dz² is +0.02, with z along the axis of Vzz; Pt2's d orbitals hold 9.14 electrons, and dxy + dx²−y² − (dxz + dyz)/2 − dz² is −0.04, with z along the axis of Vzz. These counts move charge from anions to cations, so they compare only between sites with like neighbours, and to about 0.03 electron. A positive imbalance makes Vzz more positive, but uneven p orbitals, which aren't counted, often outweigh it.", "The gradient at Pt1 and Pt2 is what is left of large parts that cancel.", "At Y1, Y2 and Zn, a coarser mesh of k-points may change the gradient by up to a quarter, or by 0.04 × 10²¹ V/m² where it is small.", "We haven't compared a gradient at Pt1 and Pt2 with measurement, so the known error doesn't cover it.", "Where the asymmetry is near 1, Vzz's sign and axis say little."]}, "run_times": {"this_property": ["r²SCAN single point with electric field gradients (9 atoms, 2,304 k-points): 72 s on 16 vCPUs (Intel Xeon).", "r²SCAN single point with electric field gradients on a coarser k-mesh as a check (9 atoms, 1,152 k-points): 6.6 min on 4 vCPUs (Intel Xeon).", "r²SCAN single point (9 atoms, 525 k-points): 11 s on 16 vCPUs (AMD EPYC).", "Together these used 48 vCPU-minutes."]}}